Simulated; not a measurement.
{"molecule": "Ti(vinyl)(OMe)3", "what": "The cross section and rate for the ionisation of trimethoxo(vinyl)titanium by electrons, with its polarisability, in the gas", "formula": "C5H12O3Ti", "ligands": {"vinyl": "vinyl", "OMe": "methoxo"}, "about": "Each species is calculated as one molecule in vacuum, in its lowest form found. Molecules are chosen to fill series, and some have never been made.", "series": ["The ions of M(vinyl)(OMe)3, in the gas", "The ions of Ti(OMe)3X, in the gas", "The ions of Ti(vinyl)X3, in the gas", "The ions of Ti(vinyl)₄₋ₙ(OMe)ₙ, in the gas"], "method": {"structure": "The lowest form found of the neutral, a singlet, from starts that the learned potential OrbMol-v2 proposed. It was relaxed in ωB97X-D3(BJ), in PySCF.", "cross_section": "The binary-encounter-Bethe (BEB) model of Kim and Rudd (Phys. Rev. A 50, 3954), a formula with no fitted constant, on the binding and kinetic energies of Hartree–Fock orbitals from PySCF 2.15.1. Those are in def2-TZVP. The level with the largest share (53%) of the orbital that ωB97X-D3(BJ)'s ion lacks is moved to ωB97M-V's vertical ionisation energy, as is any that lies above that, and the others keep Hartree–Fock's energies, which are often too deep. The rates depend strongly on those levels, so they're rougher than the peak. It's the total over all the ions that a collision gives, but leaves out excitation followed by autoionisation. Orbitals of like energies are listed together. Atoms beyond Ne have that basis uncontracted, and SBKJC core potentials, after Huo and Kim (Chem. Phys. Lett. 319, 576). Ionisation from those cores is left out.", "on_G₀W₀'s_levels": "The same sum, on ωB97X-D3(BJ)'s orbitals in that basis, with their binding energies from PySCF's G₀W₀ (density-fitted, by analytic continuation), and with no level moved. Each estimates a band of the photoelectron spectrum, without spin–orbit coupling, though beyond about 20 eV a real band often breaks up into satellites. Levels that DFT puts deeper than 40 eV only keep DFT's energies, and are marked so. A level's make-up is Löwdin's, in the free atoms' orbitals.", "dipole_and_polarisability": "ωB97M-V without its VV10 term, in PySCF, with all electrons in x2c-TZVPPall and diffuse functions. The polarisability is the electronic part alone, from the dipole in small static fields."}, "checks_against_measurements": ["On 1 measured peak cross section of a transition metal's compound, BEB on Hartree–Fock's levels is off by 0.30 Å² (2.0%), but that is too few to judge. BEB on G₀W₀'s levels is off by 9.7%.", "The rates, and the cross sections away from the peak, aren't checked.", "On 23 measured first photoelectron bands of transition metals' compounds (mostly closed shells), G₀W₀ is off by a mean of 0.25 eV (2.6%) and at most 0.7 eV, which passes the limit of 5% that was set beforehand. Their deeper levels aren't checked.", "On 16 measured polarisabilities (of hydrides, halides, three metallocenes and OsO4), ωB97M-V is off by a mean of 0.31 Å³ (3.6%), which passes the limit of 6% that was set beforehand, as do its trends. It had no case like this one, so this counts as unchecked."], "vertical_ionisation_energy_eV": {"ωB97M-V": 9.25, "PBE0-D3(BJ)": 9.03, "r²SCAN-D4": 8.73, "B2GP-PLYP-D3(BJ)": 9.21}, "Hartree–Fock_orbitals_[binding_eV,kinetic_eV,electrons]": [[9.7, 27.2, 2, "moved to the ionisation energy"], [10.9, 39.5, 2], [12.1, 52.4, 6], [12.3, 49.8, 2], [12.7, 50.0, 4], [14.7, 33.5, 2], [16.3, 29.8, 2], [16.6, 40.6, 6], [16.9, 37.4, 4], [17.1, 43.1, 6], [17.3, 46.8, 2], [20.3, 33.7, 2], [24.7, 44.2, 6], [27.3, 40.7, 2], [35.8, 72.3, 6], [52.4, 65.9, 6], [82.7, 37.6, 2], [306.1, 436.0, 10], [559.0, 794.4, 6]], "BEB_cross_section_Å²": {"10 eV": 0.13, "12 eV": 0.597, "15 eV": 2.33, "20 eV": 6.22, "30 eV": 12.8, "50 eV": 18.7, "70 eV": 20.4, "100 eV": 20.4, "200 eV": 16.8, "500 eV": 10.2, "1000 eV": 6.23}, "its_peak": {"eV": 83, "Å²": 20.6}, "BEB_rate_coefficient_for_Maxwellian_electrons_m³_per_s": {"kT = 2 eV": {"value": 4e-16, "with_the_methods'_highest_and_lowest_ionisation_energies": [4e-16, 4.9e-16]}, "kT = 3 eV": {"value": 3.3e-15, "with_the_methods'_highest_and_lowest_ionisation_energies": [3.3e-15, 3.7e-15]}, "kT = 5 eV": {"value": 2.3e-14, "with_the_methods'_highest_and_lowest_ionisation_energies": [2.3e-14, 2.4e-14]}, "kT = 10 eV": {"value": 1.3e-13, "with_the_methods'_highest_and_lowest_ionisation_energies": [1.3e-13, 1.3e-13]}}, "on_G₀W₀'s_levels": {"G₀W₀_levels_[binding_eV,kinetic_eV,electrons,make-up]": [[9.5, 32.6, 2, "85% C 2p"], [9.5, 42.7, 2, "54% C 2p"], [10.5, 58.7, 2, "75% O 2p"], [10.8, 54.0, 6, "61% O 2p"], [11.3, 54.5, 4, "54% O 2p"], [13.3, 34.0, 2, "64% C 2p, 28% H 1s"], [14.9, 29.9, 2, "63% C 2p, 27% H 1s"], [15.2, 40.1, 6, "42% C 2p, 32% O 2p"], [15.4, 34.8, 2, "46% C 2p, 27% O 2p"], [15.4, 39.1, 4, "41% C 2p, 32% O 2p"], [15.6, 46.2, 6, "40% O 2p, 33% C 2p"], [18.0, 34.5, 2, "32% C 2s, 32% H 1s"], [21.9, 46.4, 6, "36% C 2s, 31% H 1s"], [23.3, 41.4, 2, "66% C 2s"], [30.1, 72.3, 6, "64% O 2s"], [44.7, 64.8, 6, "96% Ti 3p", "DFT's"], [69.9, 37.0, 2, "96% Ti 3s", "DFT's"], [280.1, 435.5, 10, "99% C 1s", "DFT's"], [522.8, 793.8, 6, "100% O 1s", "DFT's"]], "BEB_cross_section_Å²": {"10 eV": 0.131, "12 eV": 1.2, "15 eV": 3.47, "20 eV": 8.58, "30 eV": 16.0, "50 eV": 22.4, "70 eV": 24.0, "100 eV": 23.7, "200 eV": 19.3, "500 eV": 11.6, "1000 eV": 7.08}, "its_peak": {"eV": 79, "Å²": 24.1}, "BEB_rate_coefficient_for_Maxwellian_electrons_m³_per_s": {"kT = 2 eV": 6.2e-16, "kT = 3 eV": 4.9e-15, "kT = 5 eV": 3.1e-14, "kT = 10 eV": 1.6e-13}, "agreement": "Its first level, at 9.50 eV, is 3% above ωB97M-V's vertical ionisation energy. Its peak is 17% above that on Hartree–Fock's levels, and its rate at kT = 3 eV is 47% above theirs."}, "in_ωB97M-V": {"dipole_moment_D": 1.87, "mean_polarisability_Å³": 17.9}, "atoms_in_ωB97X-D3(BJ)_Å": "Ti 0.000 0.000 0.000; C -2.624 -0.438 1.396; C -1.466 -1.022 1.053; H -3.415 -0.965 1.949; H -2.843 0.606 1.136; H -1.321 -2.073 1.349; C -0.174 -0.764 -2.938; O 0.158 -0.821 -1.575; H -0.888 -1.567 -3.186; H 0.732 -0.899 -3.554; H -0.634 0.207 -3.195; C -0.454 2.985 0.329; O -0.598 1.674 -0.152; H 0.435 3.076 0.977; H -1.345 3.271 0.915; H -0.351 3.689 -0.514; C 2.784 -0.665 1.051; O 1.497 -0.112 0.961; H 3.537 0.139 1.117; H 2.862 -1.289 1.957; H 3.011 -1.290 0.171", "run_times": ["ωB97X-D3(BJ) relaxations of a neutral species, with its vibrations, and its single points in four functionals and with spin–orbit coupling, and its ions at that structure, its Hartree–Fock orbitals and its dipole in small fields, in PySCF (21 atoms): 1,839 s on 8 vCPUs (AMD EPYC).", "ωB97X-D3(BJ) single points of a neutral and its cation, with the neutral's Hartree–Fock orbitals and G0W0 levels, in PySCF (21 atoms): 222 s on 8 vCPUs (Intel Xeon)."]}